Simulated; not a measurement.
{"material": "amorphous Si₄₀B₃₃Al₂₇ oxide", "family": "silicate glasses and oxynitrides", "design": {"base": "Si", "second": "Al", "second_percent": 27, "third": "B", "third_percent": 33, "fourth": null, "fourth_percent": 0, "nitrogen": 0}, "nominal_atomic_percent": {"Al": 10.0, "B": 12.22, "O": 62.96, "Si": 14.81}, "method": "One cell of this glass, which learned potentials quenched from the melt and DFT then relaxed. One cell's values scatter about the glass's. Springs kept the hot anions from pairing. So fast a quench leaves more disorder than a real glass has, and the composition may really crystallise or unmix. VASP then calculated the cells in r²SCAN+rVV10 at one k-point, without spin. A cell counts as relaxed if no force is over 0.15 eV/Å. A learned potential proposes how the ions follow a strain or a field, and directions in which it slides are pinned. That can leave one cell's modulus a fifth too high. The moduli are Voigt's averages, an upper bound. Neighbours are counted within 1.32 times the cation's usual distance to its three nearest anions, and their means are over the cations. The mean bond length averages each kind of bond's median. The formation energy is from the elements' crystals and molecules, whose runs had their own cutoff and k-meshes, with no correction. The electrons' responses are plain r²SCAN's. The spectrum is of independent electrons on a finer mesh, with the empty bands raised by HSE06's shift. Tauc's line is fitted where α is 30,000 to 200,000 per cm, and no gap is given where it ends well below the cells' lowest transitions. The index is at 633 nm, from ε∞ in a finite field, with that spectrum's dispersion.", "check_against_measurements": {"summary": "Against measurements on dense films and bulk glasses of oxides and oxynitrides, this method's mean error, and its root-mean-square error in a change, were: density 1% low and 5% (45 cases); Young's modulus 18% low and 21% (29 cases); index 1% high and 3% (34 cases); dielectric constant κ 3% low and 37% (76 cases); Tauc gap 13% low and 23% (31 cases, and 1 with no value). Over amorphous materials of all sorts, they were 1% high and 2% for 50 bond lengths, and 1% high and 13% for 53 coordination numbers. No formation energy or thermal conductivity was compared.", "properties": {"density": {"bar": "met", "least_change_taken_as_resolved": "12%"}, "Young's modulus": {"bar": "missed, with an error in a change of 21% (23% among films), against a bar of 11% and 64% for predicting no change", "least_change_taken_as_resolved": "26%"}, "refractive index": {"bar": "missed, with an error in a change of 4.1% among films, against a bar of 3.5% and 19% for predicting no change", "least_change_taken_as_resolved": "7%"}, "dielectric constant κ": {"bar": "missed, with an error in a change of 37% (45% among films), against a bar of 15% and 90% for predicting no change", "least_change_taken_as_resolved": "57%"}, "Tauc gap": {"bar": "missed, with an error in a change of 23%, against a bar of 9% and 39% for predicting no change", "least_change_taken_as_resolved": "26%"}, "mean bond length": {"bar": "missed, with an error in a change of 2.7% among films, against a bar of 2% and 22% for predicting no change", "least_change_taken_as_resolved": "4%"}, "mean coordination number": {"bar": "missed, with an error in a change of 13% (15% among films), against a bar of 10% and 69% for predicting no change", "least_change_taken_as_resolved": "17%"}}}, "atoms_in_the_cell": {"Al": 10, "B": 12, "O": 63, "Si": 15}, "density_g_per_cm3": 2.257, "youngs_modulus_gpa": 63.648, "mean_coordination": 3.73, "mean_bond_length_angstrom": 1.6, "formation_energy_ev_per_atom": -2.857, "static_dielectric_constant": 4.373, "refractive_index": 1.502, "tauc_gap_ev": 7.025, "bulk_modulus_gpa": 34.946, "shear_modulus_gpa": 26.599, "electronic_dielectric_constant": 2.23, "hse06_gap_between_levels_at_gamma_ev": 5.722, "failures": [], "structure_from_the_learned_potential": {"cubic_cell_side_angstrom": 11.062, "positions_angstrom": {"Al": [[10.793, 7.811, 3.533], [5.621, 7.671, 5.974], [6.301, 2.022, 0.858], [1.469, 10.409, 3.997], [6.942, 1.856, 6.569], [0.621, 7.077, 0.959], [3.541, 7.815, 10.774], [6.424, 9.83, 0.389], [7.795, 6.356, 3.909], [0.318, 3.927, 7.633]], "B": [[8.132, 5.674, 10.907], [3.224, 4.001, 7.61], [10.006, 10.161, 4.995], [8.107, 3.522, 4.574], [8.383, 8.362, 4.912], [10.858, 6.428, 6.303], [5.283, 5.28, 7.422], [1.586, 0.523, 10.495], [10.529, 4.864, 10.343], [9.784, 8.091, 7.999], [4.858, 8.017, 2.039], [8.823, 3.583, 0.849]], "O": [[2.152, 0.727, 4.857], [1.25, 10.846, 2.339], [2.674, 9.147, 3.991], [0.075, 2.325, 7.04], [4.157, 10.778, 7.744], [10.592, 5.221, 6.733], [1.994, 7.891, 0.434], [9.042, 4.59, 10.8], [1.622, 9.958, 8.011], [6.825, 5.336, 11.006], [3.646, 8.791, 9.343], [9.585, 4.013, 1.899], [10.204, 11.023, 7.868], [6.324, 7.234, 9.378], [4.279, 2.554, 4.633], [5.382, 4.86, 3.836], [5.608, 4.803, 8.786], [6.909, 9.713, 9.748], [4.355, 6.768, 2.32], [0.533, 6.644, 5.068], [6.015, 6.259, 6.938], [0.046, 2.03, 2.532], [9.232, 7.463, 4.289], [5.906, 2.699, 2.447], [8.754, 9.613, 5.24], [0.866, 6.652, 2.731], [10.366, 0.324, 5.372], [10.506, 8.722, 8.972], [8.003, 2.598, 0.71], [6.116, 8.903, 7.373], [3.636, 3.134, 8.602], [6.125, 2.491, 7.913], [2.702, 2.006, 2.623], [4.798, 9.369, 5.542], [4.404, 7.003, 4.954], [4.199, 6.198, 10.522], [5.221, 8.866, 3.04], [4.971, 8.498, 0.743], [8.425, 8.054, 8.045], [10.172, 7.942, 1.75], [6.859, 2.906, 4.967], [7.78, 9.106, 1.244], [4.216, 4.687, 6.87], [10.443, 7.604, 6.886], [8.64, 6.932, 10.916], [7.795, 6.674, 2.245], [8.614, 1.792, 6.777], [0.443, 10.9, 10.155], [6.066, 0.343, 0.823], [1.975, 4.294, 7.345], [7.146, 7.743, 4.974], [0.118, 5.72, 0.042], [8.148, 4.851, 4.567], [2.792, 0.218, 9.932], [9.136, 2.75, 4.15], [4.375, 0.149, 3.688], [5.461, 2.786, 10.561], [10.987, 9.434, 4.285], [6.287, 0.316, 6.225], [2.746, 5.264, 3.911], [0.277, 4.282, 3.854], [1.494, 1.527, 0.347], [10.834, 4.178, 9.281]], "Si": [[0.178, 10.159, 8.741], [4.19, 9.645, 4.012], [7.022, 8.513, 8.738], [1.384, 1.322, 1.939], [4.2, 5.991, 3.772], [1.189, 5.586, 3.944], [5.669, 5.944, 10.034], [5.541, 3.23, 3.873], [3.056, 10.155, 8.778], [3.341, 1.384, 3.989], [5.198, 3.078, 9.048], [5.341, 10.287, 6.803], [10.313, 3.253, 3.135], [8.564, 7.747, 1.295], [10.076, 1.183, 6.792]]}}, "structure_relaxed_by_dft": {"cubic_cell_side_angstrom": 11.04, "positions_angstrom": {"Al": [[10.783, 7.79, 3.535], [5.614, 7.653, 5.968], [6.265, 2.017, 0.869], [1.467, 10.387, 3.982], [6.932, 1.857, 6.568], [0.622, 7.061, 0.961], [3.535, 7.801, 10.749], [6.404, 9.813, 0.391], [7.78, 6.337, 3.902], [0.323, 3.918, 7.606]], "B": [[8.121, 5.656, 10.878], [3.213, 3.995, 7.561], [9.978, 10.155, 4.975], [8.101, 3.514, 4.582], [8.369, 8.342, 4.907], [10.829, 6.416, 6.3], [5.287, 5.263, 7.397], [1.596, 0.545, 10.468], [10.529, 4.84, 10.321], [9.763, 8.085, 7.991], [4.859, 7.995, 2.033], [8.786, 3.567, 0.833]], "O": [[2.136, 0.72, 4.856], [1.281, 10.835, 2.324], [2.671, 9.125, 3.981], [0.101, 2.314, 7.012], [4.145, 10.764, 7.71], [10.551, 5.209, 6.73], [1.993, 7.884, 0.437], [9.028, 4.57, 10.757], [1.615, 9.943, 7.99], [6.811, 5.324, 10.993], [3.643, 8.769, 9.314], [9.539, 3.998, 1.893], [10.175, 10.987, 7.825], [6.31, 7.206, 9.354], [4.274, 2.552, 4.661], [5.387, 4.855, 3.847], [5.588, 4.786, 8.771], [6.882, 9.699, 9.731], [4.362, 6.747, 2.322], [0.531, 6.627, 5.062], [6.028, 6.236, 6.915], [0.043, 2.027, 2.509], [9.219, 7.441, 4.281], [5.888, 2.689, 2.463], [8.737, 9.593, 5.239], [0.875, 6.634, 2.725], [10.333, 0.345, 5.341], [10.482, 8.712, 8.974], [7.954, 2.593, 0.694], [6.097, 8.882, 7.362], [3.605, 3.135, 8.572], [6.092, 2.462, 7.913], [2.693, 2.034, 2.644], [4.802, 9.353, 5.524], [4.385, 6.992, 4.957], [4.18, 6.179, 10.503], [5.22, 8.853, 3.029], [4.968, 8.476, 0.733], [8.404, 8.045, 8.031], [10.156, 7.919, 1.752], [6.845, 2.906, 4.983], [7.764, 9.093, 1.232], [4.229, 4.665, 6.83], [10.425, 7.596, 6.88], [8.629, 6.914, 10.891], [7.774, 6.66, 2.239], [8.605, 1.825, 6.776], [0.442, 10.914, 10.123], [6.024, 0.339, 0.836], [1.97, 4.3, 7.269], [7.131, 7.724, 4.968], [0.123, 5.696, 0.059], [8.151, 4.841, 4.567], [2.802, 0.22, 9.909], [9.117, 2.728, 4.148], [4.36, 0.159, 3.688], [5.414, 2.785, 10.558], [10.966, 9.423, 4.27], [6.3, 0.312, 6.21], [2.746, 5.237, 3.905], [0.26, 4.275, 3.843], [1.515, 1.552, 0.342], [10.852, 4.145, 9.266]], "Si": [[0.17, 10.148, 8.725], [4.189, 9.627, 4.002], [7.004, 8.494, 8.727], [1.394, 1.339, 1.93], [4.195, 5.974, 3.776], [1.19, 5.567, 3.941], [5.653, 5.923, 10.021], [5.535, 3.224, 3.891], [3.054, 10.136, 8.751], [3.329, 1.394, 4.004], [5.163, 3.068, 9.04], [5.34, 10.27, 6.784], [10.281, 3.24, 3.123], [8.547, 7.733, 1.288], [10.059, 1.19, 6.77]]}}, "run_times": ["melt and quench on the learned potential PET-MAD-S 1.6 (with VASP's single points, to correct its pressure), 5 runs (97 to 100 atoms): 4,024 to 6,864 s each on 4 vCPUs (AMD EPYC, Intel Xeon).", "r²SCAN+rVV10 relaxation in VASP, 6 runs (97 to 100 atoms): 251 to 641 s each on 16 vCPUs (AMD EPYC, Intel Xeon).", "r²SCAN response to a field in VASP, 4 runs (97 to 100 atoms): 545 to 1,425 s each on 16 vCPUs (AMD EPYC, Intel Xeon).", "r²SCAN response to a field in VASP (again, by damped steps, as the Born charges had missed their sum rule), 2 runs (100 atoms): 1,688 to 1,751 s each on 16 vCPUs (AMD EPYC).", "r²SCAN+rVV10 force constants in VASP, 4 runs (97 to 100 atoms): 462 to 687 s each on 16 vCPUs (AMD EPYC).", "r²SCAN+rVV10 elastic constants in VASP, 6 runs (97 to 100 atoms): 679 to 1,409 s each on 16 vCPUs (AMD EPYC, Intel Xeon).", "HSE06 levels in VASP, 4 runs (97 to 100 atoms): 97 to 196 s each on 16 vCPUs (AMD EPYC, Intel Xeon).", "r²SCAN optical spectrum in VASP, 4 runs (97 to 100 atoms): 419 to 1,190 s each on 16 vCPUs (AMD EPYC).", "melt and quench on the learned potential PET-MAD-S 1.6 (97 atoms): 5,557 s on 4 vCPUs (AMD EPYC)."]}